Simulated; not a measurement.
{"formula": "Li5Ni3Mn2O10", "space_group": "P-1", "property": "magnetic ordering temperature, exchange couplings and magnons", "method": {"name": "r²SCAN+U (U = 2.4 eV on Ni and 1.7 eV on Mn) fit to collinear orders' energies, with a classical Monte Carlo", "program": "The DFT code and UppASD 6.0.2", "known_error": "On oxides and fluorides with a U it was mostly too low, and came within a quarter of the measured ordering temperature for 7 of 9 in our first test but only 1 of 11 in a second, where it gave 0.1 to 2 times the measured one, and it was far too high for a ferromagnetic iodide."}, "notes": ["These values belong to the calculated collinear order, which may well not be the real one, and another order would have others.", "The model leaves out anisotropy, which can hold a collinear order against a small gain.", "The Curie–Weiss temperature is much rougher than an ordering temperature, and can have the wrong sign where couplings compete.", "A coupling's neighbours are the number of such pairs that an atom of its first site has, on average.", "With a U the couplings and magnons may still be too strong. Classical spins order too low, which can hide that in the temperature.", "An element's sites are numbered as they come in the structure.", "The remaining notes are on the crystal's structure and ground state.", "In our tests on oxides, the gap in r²SCAN with a U missed measured ones by 0.5 eV on average, and was about as often too wide as too narrow.", "r²SCAN+U can choose the wrong magnetic order, or give one to a crystal that really has none."], "caution": "Some of these results are doubtful; see the notes after them.", "values": {"neel_temperature_K": null, "mean_field_temperature_K": null, "curie_weiss_temperature_K": 91, "model_keeps_the_order": false, "magnon_bandwidth_meV": null, "mean_spins_with_what_they_induce_μB": {"Ni1": 1.4, "Ni2": 1.8, "Mn": 3.0}, "chief_couplings": [{"pair": "Mn–Mn", "distance_Å": 2.82, "neighbours": 1, "spins": "parallel", "J_meV": 4.2}, {"pair": "Mn–Mn", "distance_Å": 6.4, "neighbours": 2, "spins": "opposed", "J_meV": 0.6}, {"pair": "Ni2–Ni2", "distance_Å": 2.88, "neighbours": 1, "spins": "opposed", "J_meV": -1.0}, {"pair": "Ni2–Ni2", "distance_Å": 2.96, "neighbours": 1, "spins": "opposed", "J_meV": 3.1}, {"pair": "Ni2–Ni2", "distance_Å": 4.92, "neighbours": 1, "spins": "parallel", "J_meV": 0.9}, {"pair": "Ni2–Ni2", "distance_Å": 5.02, "neighbours": 2, "spins": "opposed", "J_meV": -0.44}, {"pair": "Ni2–Ni2", "distance_Å": 5.81, "neighbours": 1, "spins": "parallel", "J_meV": -10.9}, {"pair": "Ni2–Mn", "distance_Å": 2.89, "neighbours": 1, "spins": "opposed", "J_meV": -6.0}, {"pair": "Ni2–Mn", "distance_Å": 2.89, "neighbours": 1, "spins": "opposed", "J_meV": -4.5}, {"pair": "Ni2–Mn", "distance_Å": 2.94, "neighbours": 1, "spins": "parallel", "J_meV": -1.2}, {"pair": "Ni2–Mn", "distance_Å": 4.91, "neighbours": 1, "spins": "opposed", "J_meV": -0.5}, {"pair": "Ni2–Mn", "distance_Å": 4.96, "neighbours": 1, "spins": "opposed", "J_meV": 0.42}, {"pair": "Ni2–Mn", "distance_Å": 5.72, "neighbours": 1, "spins": "parallel", "J_meV": 0.9}, {"pair": "Ni2–Mn", "distance_Å": 5.76, "neighbours": 1, "spins": "parallel", "J_meV": 1.7}, {"pair": "Ni2–Mn", "distance_Å": 5.78, "neighbours": 1, "spins": "parallel", "J_meV": 0.9}, {"pair": "Ni2–Mn", "distance_Å": 6.38, "neighbours": 1, "spins": "opposed", "J_meV": 0.48}, {"pair": "Ni1–Mn", "distance_Å": 2.89, "neighbours": 2, "spins": "opposed", "J_meV": -6.1}, {"pair": "Ni1–Mn", "distance_Å": 4.11, "neighbours": 2, "spins": "parallel", "J_meV": 18.7}, {"pair": "Ni1–Mn", "distance_Å": 4.92, "neighbours": 2, "spins": "opposed", "J_meV": 1.9}, {"pair": "Ni1–Mn", "distance_Å": 4.99, "neighbours": 2, "spins": "parallel", "J_meV": 1.3}, {"pair": "Ni1–Mn", "distance_Å": 6.43, "neighbours": 2, "spins": "parallel", "J_meV": -0.8}, {"pair": "Ni1–Ni2", "distance_Å": 2.91, "neighbours": 4, "spins": "half opposed", "J_meV": -0.9}, {"pair": "Ni1–Ni2", "distance_Å": 4.02, "neighbours": 2, "spins": "parallel", "J_meV": 47.5}, {"pair": "Ni1–Ni2", "distance_Å": 5.05, "neighbours": 2, "spins": "opposed", "J_meV": 0.42}, {"pair": "Ni1–Ni2", "distance_Å": 6.43, "neighbours": 2, "spins": "parallel", "J_meV": 0.42}]}, "structure": {"cell": {"a": 5.008, "b": 5.02, "c": 7.561, "alpha": 109, "beta": 101.34, "gamma": 100.74}, "sites": [["Li", "1a", 0, 0, 0], ["Li", "2i", 0.1074, 0.2122, 0.7155], ["Li", "2i", 0.2834, 0.5941, 0.0959], ["Ni", "1f", 0.5, 0, 0.5], ["Ni", "2i", 0.1951, 0.3937, 0.3964], ["Mn", "2i", 0.3996, 0.8002, 0.8055], ["O", "2i", 0.0712, 0.6142, 0.8428], ["O", "2i", 0.1793, 0.8089, 0.5664], ["O", "2i", 0.2803, 0.0102, 0.2651], ["O", "2i", 0.3686, 0.1759, 0.9586], ["O", "2i", 0.4498, 0.4262, 0.6581]], "relaxed_in": "r²SCAN+U (U = 2.4 eV on Ni and 1.7 eV on Mn)", "starting_structure": "a calculated one from the Materials Project"}, "ground_state": {"method": "r²SCAN+U", "program": "dft", "energy_above_hull_meV_per_atom": 20, "magnetic_order": "antiferromagnetic"}, "notes_on_the_results": {"notes": ["The couplings are from the energies of collinear orders, with the relaxed crystal held. 101 runs were made, in cells of up to 40 atoms, of which 8 are left out, for moments that changed their sizes or directions. The k-meshes have 60 to 120 points.", "They are fitted to E = −Σ J e·e over pairs of unit vectors, so a positive J favours parallel spins. There are 52 couplings, out to 7.5 Å, which take in those of longer bonds. Of the couplings, 26 are too small to tell from none, and taken as none. The fit has no separate term for 12 bonds within that reach, the shortest at 5.79 Å, so their couplings are either missing or taken in by others. The fit misses the energies by 0.43 meV per spin, where those energies span 61 meV per spin.", "All of one atom's couplings add up to: Ni1 +142, Ni2 +48.6, Mn +38.9 meV. In such a sum each counts as positive where it favours this order. In the model, parallel spins lie 11 meV per spin above this order, with the structure held.", "Cooled in UppASD, the model ends in a spiral or canted state, 3.7 meV per spin below this order. That gain is 10.4% of the cooled state's energy. In that state the Ni2–Mn pairs at 2.89 Å that are opposed in this order have a mean cosine of −0.59, and the Ni2–Ni2 pairs at 5.81 Å that are parallel in this order have a mean cosine of −0.99.", "In a classical Monte Carlo (UppASD) the cooled state orders at 108 K, against 332 K in mean field. Since that state isn't the collinear order that was calculated, neither of its temperatures is given as a value. In one direction its order has next to no stiffness, since its layers or chains are hardly coupled or since couplings cancel, and a lone layer or chain of such spins never quite orders. So the Monte Carlo's figure is only an estimate: the temperature at which the order spreads across the finite sample that was simulated, or across one of its layers. Whether and where the real crystal orders would depend on its anisotropy and on quantum fluctuations, which are left out.", "With the same couplings, quantum spins that all had one S would have mean-field and Curie–Weiss temperatures (S + 1)/S times as large as these classical ones. But the model's moments differ in size, and if the real spins do too, no such factor holds."]}, "run_times": {"this_property": ["r²SCAN+U single point, 101 runs (spin-polarised): from 14 s (40 atoms, 60 k-points) to 2.1 min (40 atoms, 72 k-points) on 16 vCPUs, summing to 86 min.", "UppASD, classical Heisenberg Monte Carlo temperature scan with the model's ground state (10 spins and 94 couplings per cell, supercells of some thousands of spins): 60 s on 16 vCPUs (AMD EPYC).", "Together these used 23 vCPU-hours."]}}